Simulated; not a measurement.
{"material": "amorphous SiO₂/largely crystalline HfO₂ with an oxide layer of 75% Ti and 25% Nb", "family": "dipole layers between amorphous silica and largely crystalline hafnia", "design": {"dopant": "Ti", "codopant": "Nb", "share": 25}, "added_cations_1e14_per_cm2": {"Nb": 1.81, "Ti": 5.44}, "method": "Learned potentials made this structure. NEP89 quenched the two films, and PET-MAD relaxed them, and then, with every mass set to 25 u, melted the middle of the stack at 5000 K, held it at 3200 K for 4.5 ps, cooled it to 1400 K in 9 ps and then to 100 K, and relaxed it. r²SCAN at 500 eV (PAW, Γ point, dipole correction) then relaxed it for up to 12 steps, towards 0.12 eV/Å. Atoms tagged 0 stayed where the potentials put them, and those tagged 2 moved as one body. The undoped stacks' and crystalline oxides' values were calculated beforehand in the DFT code, with the same PAW files. A threshold shift is the vacuum step of a blank, which is the same stack with a layer of HfO₂, less this stack's.", "check_against_measurements": "This method missed its check: for six elements, differences between mean shifts were 0.32 V off, where 0.25 was allowed and predicting no change gives 0.44. That supports a large change's direction, and not its size. The other quantities are unchecked. No measured shift was compared for Nb. Measured with Ti alone, in other stacks: about +0.25 V for 1 nm of its oxide (Maeng et al., Applied Physics Letters 96, 082905, 2010).", "limits": "There is no silicon channel, gate metal or fixed charge, and the layer was put at the interface by hand. The potentials have no explicit long-range electrostatics. PET-MAD's energies favour large dipoles more than r²SCAN's do, so it probably exaggerates differences between layers. The slab's free faces can set its gap. The melt's height is fixed by an assumed volume for each oxide, which the added thickness mostly repeats.", "note": "This is one small glass. Its step scatters from glass to glass by 0.6 to 1.2 V, depending on the layer, so only the mean of many is a prediction. A state's shares are as the DFT code divides it among the atoms, and another division would give other shares.", "zero_of_the_shifts": "The blank only adds HfO₂ to HfO₂, which should shift nothing, yet its vacuum step lies 0.26 ± 0.05 V from that of the stack with no layer, for an unknown cause. So the zero of these shifts is unsure by about that much, and those from the blank were mostly more negative than the measured ones. This layer's mean shift is negative from the blank and positive from the stack with no layer, so the calculation doesn't show which way it moves a threshold.", "threshold_shift_of_all_cells_V": {"mean": -0.107, "standard_error": 0.066, "cells": 125, "mean_from_the_stack_with_no_layer": 0.155}, "r2SCAN": {"vacuum_step_hafnia_less_silica_eV": -2.056, "slab_gap_eV": 3.25, "highest_filled_state_shares": {"O": 0.95, "Si": 0.01, "Hf": 0.02, "Ti": 0.01, "Nb": 0.0}, "lowest_empty_state_shares": {"O": 0.21, "Si": 0.0, "Hf": 0.03, "Ti": 0.75, "Nb": 0.0}, "threshold_shift_V": 1.04, "largest_force_left_eV_per_angstrom": 0.092, "dopants": {"Nb": {"effective_coordination_number": 4.83, "oxygen_bond_angstrom": 1.941, "share_of_its_oxygens_on_Si": 0.0, "share_of_its_oxygens_on_Hf": 1.0}, "Ti": {"effective_coordination_number": 3.86, "oxygen_bond_angstrom": 1.853, "share_of_its_oxygens_on_Si": 0.41, "share_of_its_oxygens_on_Hf": 0.59}}, "Si_O_Si_bridges": 41, "oxygens_on_one_Si": 14, "O_O_bonds": 0}, "structure_from_the_learned_potentials": {"cell_angstrom": [10.5, 10.5, 29.0], "elements": "O Si O O O Si Si Si Si O O Si O O O O Si O O O O O O Si O Si O O O O O Si O O O O Si O O Si O O Si O Si Si O O O Si Si Si Si O Si Si O Si O O O Si Si O O O O O O O O O O Hf O O O Hf Hf Hf O O O Hf O O O O Hf Hf Hf Hf O Hf Hf O O O O O Hf Hf O O O Hf Hf Hf O O O O O O O Hf O O O O O O O Hf O O Hf Hf Hf O O Hf O O O O Hf O O O O O O Hf O Ti Nb O O O Ti O Ti O Ti O O O Nb O O O O Ti O O O Ti O", "tags": "1001110111111100000110001101011101111010101110000101000111010000011100012222111221212111111121221122212122212222111211122112121221112211221122121111111111111111111111111", "positions_angstrom": [[4.045, 1.382, 11.87], [4.524, 10.298, 5.758], [1.972, 4.996, 6.304], [3.331, 0.065, 9.708], [0.149, 3.807, 10.319], [1.089, 3.11, 11.457], [3.104, 3.962, 6.875], [0.915, 6.77, 14.94], [5.788, 0.86, 16.101], [0.394, 8.049, 10.763], [10.285, 9.063, 18.164], [10.26, 8.046, 12.314], [1.584, 1.573, 11.108], [6.253, 1.415, 10.533], [4.598, 0.019, 7.396], [3.506, 0.895, 5.095], [0.924, 6.164, 6.77], [7.426, 4.479, 6.152], [9.435, 8.549, 8.468], [0.202, 3.071, 12.844], [9.558, 3.527, 15.854], [1.912, 10.171, 6.7], [0.801, 6.593, 8.339], [9.848, 1.529, 6.103], [0.677, 7.628, 13.577], [8.255, 6.313, 11.07], [3.828, 8.836, 5.534], [7.052, 1.682, 16.716], [4.62, 3.964, 6.207], [7.904, 2.206, 14.364], [4.805, 6.158, 9.738], [10.313, 7.469, 9.316], [3.237, 8.404, 8.053], [8.03, 7.267, 16.784], [8.177, 0.95, 12.181], [4.681, 8.168, 11.544], [2.845, 0.517, 11.199], [7.57, 10.186, 7.352], [8.146, 4.69, 11.107], [2.565, 8.672, 6.578], [8.58, 2.394, 9.97], [9.697, 3.078, 6.509], [5.227, 2.37, 11.357], [5.615, 9.827, 15.742], [5.454, 7.538, 10.298], [2.15, 1.126, 5.978], [9.974, 0.565, 7.416], [9.91, 5.659, 6.386], [6.497, 2.114, 6.739], [4.721, 4.632, 9.209], [7.138, 0.727, 6.168], [7.852, 1.145, 10.627], [8.919, 4.444, 6.857], [8.658, 4.427, 8.476], [4.135, 9.626, 8.681], [9.049, 3.912, 9.956], [5.42, 8.789, 9.254], [3.43, 8.312, 12.523], [6.092, 4.233, 8.354], [2.541, 9.617, 11.998], [2.488, 2.455, 6.874], [8.942, 10.105, 8.234], [6.124, 3.7, 6.81], [1.508, 7.546, 6.096], [8.492, 1.073, 5.323], [6.922, 7.145, 10.805], [8.467, 10.441, 9.748], [9.201, 6.432, 9.78], [3.309, 4.565, 8.34], [6.03, 0.002, 5.222], [0.724, 1.404, 5.246], [4.66, 3.536, 10.388], [3.522, 2.686, 22.087], [5.273, 3.803, 22.368], [0.026, 5.213, 21.886], [5.266, 5.174, 23.837], [5.008, 3.666, 16.418], [6.802, 0.198, 19.811], [5.626, 2.778, 18.402], [7.025, 1.22, 23.478], [7.023, 10.463, 21.896], [1.482, 2.723, 16.46], [1.772, 10.424, 23.85], [9.065, 1.587, 16.349], [7.02, 7.937, 22.079], [5.26, 9.254, 20.224], [3.292, 3.347, 18.355], [7.262, 1.991, 19.225], [3.403, 5.066, 19.591], [3.528, 8.942, 15.858], [1.276, 2.782, 18.437], [3.347, 2.2, 15.904], [3.511, 5.214, 21.886], [8.57, 5.244, 16.382], [8.776, 3.802, 22.371], [8.769, 5.176, 23.838], [0.001, 4.436, 18.24], [4.936, 1.289, 19.767], [8.778, 10.424, 23.848], [5.273, 10.425, 23.851], [5.27, 9.055, 22.378], [3.508, 10.332, 19.723], [3.52, 10.462, 21.894], [2.529, 3.0, 14.212], [0.025, 2.687, 22.089], [3.516, 6.465, 23.472], [1.773, 3.804, 22.375], [0.183, 10.314, 19.582], [0.024, 10.464, 21.89], [0.019, 7.938, 22.082], [5.276, 2.367, 23.898], [1.765, 7.617, 23.901], [8.878, 4.14, 20.337], [2.33, 4.121, 11.768], [7.297, 4.541, 17.902], [3.524, 1.217, 23.478], [5.405, 4.194, 20.016], [6.761, 7.115, 19.188], [7.042, 9.59, 18.134], [1.776, 2.366, 23.905], [5.271, 7.614, 23.9], [1.888, 1.06, 19.293], [10.092, 1.402, 18.128], [7.018, 6.467, 23.467], [10.115, 6.327, 15.753], [7.016, 5.213, 21.882], [7.316, 5.225, 19.779], [8.771, 9.055, 22.374], [0.025, 1.216, 23.478], [4.23, 6.875, 19.97], [5.33, 7.441, 16.427], [8.515, 8.256, 18.48], [7.027, 2.688, 22.084], [8.766, 7.617, 23.899], [4.341, 5.803, 17.826], [1.629, 3.898, 20.242], [1.769, 9.055, 22.375], [3.518, 7.938, 22.088], [10.372, 1.322, 14.744], [1.782, 9.262, 20.277], [1.77, 5.175, 23.848], [8.774, 2.367, 23.905], [8.722, 9.598, 20.203], [0.019, 6.469, 23.472], [6.96, 4.914, 15.181], [6.452, 3.123, 14.343], [5.024, 7.603, 18.526], [2.868, 0.292, 15.738], [5.222, 1.702, 14.8], [7.088, 7.889, 14.15], [9.061, 0.403, 13.659], [1.688, 6.296, 19.483], [7.096, 8.55, 15.617], [2.053, 7.55, 15.783], [2.832, 5.095, 13.233], [5.876, 3.162, 12.632], [4.26, 5.321, 14.481], [2.846, 6.756, 12.522], [0.124, 5.415, 19.812], [1.37, 5.241, 14.375], [3.907, 8.655, 13.991], [4.706, 1.243, 17.277], [9.133, 6.583, 19.556], [5.19, 5.467, 15.974], [9.057, 6.95, 12.312], [3.791, 9.074, 18.059], [9.804, 9.534, 12.764], [0.706, 3.119, 14.591], [8.374, 10.234, 15.299]]}, "structure_after_r2SCAN": {"cell_angstrom": [10.5, 10.5, 29.0], "elements": "O Si O O O Si Si Si Si O O Si O O O O Si O O O O O O Si O Si O O O O O Si O O O O Si O O Si O O Si O Si Si O O O Si Si Si Si O Si Si O Si O O O Si Si O O O O O O O O O O Hf O O O Hf Hf Hf O O O Hf O O O O Hf Hf Hf Hf O Hf Hf O O O O O Hf Hf O O O Hf Hf Hf O O O O O O O Hf O O O O O O O Hf O O Hf Hf Hf O O Hf O O O O Hf O O O O O O Hf O Ti Nb O O O Ti O Ti O Ti O O O Nb O O O O Ti O O O Ti O", "tags": "1001110111111100000110001101011101111010101110000101000111010000011100012222111221212111111121221122212122212222111211122112121221112211221122121111111111111111111111111", "positions_angstrom": [[3.946, 1.369, 11.839], [4.524, 10.298, 5.758], [1.972, 4.996, 6.304], [3.289, 0.059, 9.676], [0.083, 3.772, 10.268], [0.998, 3.054, 11.405], [3.104, 3.962, 6.875], [0.773, 6.747, 14.911], [5.59, 0.837, 16.016], [0.393, 8.03, 10.751], [10.005, 9.041, 18.078], [10.229, 8.065, 12.277], [1.491, 1.525, 11.048], [6.115, 1.36, 10.412], [4.598, 0.019, 7.396], [3.506, 0.895, 5.095], [0.924, 6.164, 6.77], [7.426, 4.479, 6.152], [9.435, 8.549, 8.468], [0.063, 3.011, 12.758], [9.358, 3.486, 15.75], [1.912, 10.171, 6.7], [0.801, 6.593, 8.339], [9.848, 1.529, 6.103], [0.592, 7.672, 13.584], [8.224, 6.349, 11.05], [3.828, 8.836, 5.534], [6.869, 1.619, 16.648], [4.62, 3.964, 6.207], [7.738, 2.132, 14.317], [4.813, 6.149, 9.732], [10.307, 7.463, 9.305], [3.237, 8.404, 8.053], [7.826, 7.229, 16.696], [7.883, 0.783, 12.161], [4.603, 8.124, 11.526], [2.765, 0.491, 11.154], [7.57, 10.186, 7.352], [8.111, 4.732, 11.106], [2.565, 8.672, 6.578], [8.446, 2.418, 10.092], [9.697, 3.078, 6.509], [5.132, 2.325, 11.284], [5.425, 9.806, 15.645], [5.427, 7.539, 10.294], [2.15, 1.126, 5.978], [9.974, 0.565, 7.416], [9.91, 5.659, 6.386], [6.497, 2.114, 6.739], [4.716, 4.631, 9.197], [7.138, 0.727, 6.168], [7.71, 1.104, 10.597], [8.919, 4.444, 6.857], [8.658, 4.427, 8.476], [4.135, 9.626, 8.681], [8.978, 3.907, 9.966], [5.413, 8.802, 9.269], [3.318, 8.266, 12.456], [6.092, 4.233, 8.354], [2.458, 9.59, 11.942], [2.488, 2.455, 6.874], [8.942, 10.105, 8.234], [6.124, 3.7, 6.81], [1.508, 7.546, 6.096], [8.492, 1.073, 5.323], [6.901, 7.196, 10.802], [8.447, 10.465, 9.732], [9.172, 6.45, 9.763], [3.309, 4.565, 8.34], [6.03, 0.002, 5.222], [0.724, 1.404, 5.246], [4.59, 3.524, 10.357], [3.232, 2.636, 21.998], [4.982, 3.753, 22.28], [-0.264, 5.163, 21.798], [4.976, 5.124, 23.748], [4.818, 3.636, 16.39], [6.514, 0.133, 19.731], [5.399, 2.721, 18.339], [6.735, 1.17, 23.389], [6.733, 10.413, 21.807], [1.216, 2.618, 16.386], [1.481, 10.374, 23.761], [8.86, 1.544, 16.239], [6.73, 7.887, 21.99], [4.972, 9.194, 20.146], [2.996, 3.303, 18.216], [7.006, 1.927, 19.181], [3.138, 5.02, 19.477], [3.341, 8.936, 15.783], [0.983, 2.734, 18.351], [3.122, 2.183, 15.882], [3.221, 5.164, 21.798], [8.43, 5.191, 16.357], [8.486, 3.752, 22.282], [8.479, 5.126, 23.749], [-0.312, 4.411, 18.125], [4.661, 1.23, 19.678], [8.488, 10.374, 23.759], [4.983, 10.375, 23.762], [4.98, 9.005, 22.289], [3.222, 10.282, 19.636], [3.229, 10.412, 21.805], [2.339, 2.985, 14.191], [-0.265, 2.637, 22.0], [3.226, 6.415, 23.383], [1.483, 3.754, 22.286], [-0.1, 10.284, 19.49], [-0.266, 10.414, 21.801], [-0.271, 7.888, 21.993], [4.986, 2.317, 23.809], [1.475, 7.567, 23.813], [8.605, 4.102, 20.249], [2.24, 4.052, 11.737], [7.068, 4.51, 17.839], [3.234, 1.167, 23.389], [5.121, 4.139, 19.932], [6.498, 7.076, 19.122], [6.751, 9.514, 18.06], [1.485, 2.316, 23.816], [4.98, 7.564, 23.811], [1.623, 1.013, 19.187], [9.82, 1.377, 18.072], [6.728, 6.417, 23.378], [9.952, 6.291, 15.69], [6.725, 5.163, 21.794], [7.041, 5.192, 19.701], [8.481, 9.005, 22.285], [-0.265, 1.166, 23.389], [3.952, 6.824, 19.872], [5.132, 7.412, 16.37], [8.243, 8.212, 18.406], [6.737, 2.638, 21.995], [8.476, 7.567, 23.81], [4.108, 5.767, 17.741], [1.336, 3.837, 20.146], [1.478, 9.005, 22.286], [3.228, 7.888, 21.999], [10.178, 1.275, 14.659], [1.494, 9.226, 20.187], [1.479, 5.125, 23.76], [8.484, 2.317, 23.816], [8.442, 9.539, 20.122], [-0.272, 6.419, 23.383], [6.815, 4.838, 15.147], [6.306, 3.085, 14.276], [4.774, 7.568, 18.437], [2.66, 0.273, 15.654], [5.029, 1.716, 14.746], [6.861, 7.809, 14.054], [8.886, 0.321, 13.585], [1.41, 6.229, 19.39], [6.891, 8.5, 15.51], [1.901, 7.496, 15.792], [2.69, 5.082, 13.17], [5.824, 3.095, 12.547], [4.135, 5.258, 14.406], [2.697, 6.728, 12.427], [-0.16, 5.364, 19.725], [1.228, 5.241, 14.301], [3.745, 8.575, 13.945], [4.508, 1.199, 17.196], [8.856, 6.54, 19.482], [5.026, 5.414, 15.927], [9.016, 6.989, 12.296], [3.552, 9.044, 17.974], [9.766, 9.568, 12.663], [0.511, 3.066, 14.518], [8.197, 10.15, 15.211]]}, "run_times": ["melt and quench of 2 cells with the learned potential PET-MAD, 64 runs (169 atoms): 2,472 to 5,498 s each on 4 vCPUs (AMD EPYC, Intel Xeon).", "r²SCAN relaxation, 127 runs (169 atoms): 113 to 826 s each on 16 vCPUs (AMD EPYC, Intel Xeon).", "HSE06 single point, 4 runs (169 atoms): 507 to 950 s each on 16 vCPUs (AMD EPYC, Intel Xeon)."]}